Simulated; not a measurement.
{"formula": "FrCeS2", "space_group": "R-3m", "property": "magnetic ground state among collinear orders", "method": {"name": "r²SCAN+rVV10", "program": "dft", "known_error": "On compounds of Ce, Yb and the actinides in our tests, it told rightly whether a magnet has a net moment or is an antiferromagnet in 29 of 41, and gave moments to 30 of 43 that have no magnetic order."}, "notes": ["The moments are spins alone, and a site's is that within a sphere whose radius is about 0.4 of its atom's shortest bond.", "The values with spin–orbit coupling rest on a further run, with no atom moved and the spins started along c. All the others leave it out. A small change in Ce's spin doesn't show that the coupling matters little.", "Nearly all the compounds of Fr from which the hull is built are copies of like elements' compounds, so a missing competing phase is likelier than usual.", "r²SCAN leaves the 4f electron of trivalent Ce at the Fermi level, which can make an insulator a metal. A partly filled 4f shell has several states in r²SCAN, and a calculation can end in one that is up to 0.1 eV per atom above the lowest.", "Beside the open 4f shell of trivalent Ce, Eu or Yb, the gap in r²SCAN+rVV10 usually opens at the 4f levels, and was 4 to 8 times too narrow in our tests on five oxides.", "The moment on Ce is the spin alone, without the orbital moment, which opposes the spin and is usually larger."], "caution": "Some of these results are doubtful; see the notes after them.", "structure": {"cell": {"a": 4.27, "c": 24.544}, "sites": [["Fr", "3a", 0, 0, 0], ["Ce", "3b", 0, 0, 0.5], ["S", "6c", 0, 0, 0.2277]], "relaxed_in": "r²SCAN+rVV10", "starting_structure": "a guess, made by putting other elements into another crystal's structure, with its cell estimated from like compounds, by learned potentials and a fit to DFT's volumes"}, "values": {"magnetic_order": "ferromagnetic", "kind_of_order_is_decided_in_this_method": false, "net_moment_μB_per_formula_unit": 1.0, "magnetisation_T": 0.09, "site_moments_μB": {"Ce": 0.99}, "with_spin_orbit": {"sizes_of_spin_moments_μB": {"Ce": 0.98}, "net_spin_moment_μB_per_formula_unit": 0.99}, "without_it_on_the_same_k_points": {"sizes_of_spin_moments_μB": {"Ce": 0.99}, "net_spin_moment_μB_per_formula_unit": 1.0}, "list_of_orders": [{"order": "spins opposed in 2/3 of the Ce–Ce pairs at 4.27 Å, 1/3 at 7.40 Å and 1/3 at 8.54 Å", "energy_meV_per_magnetic_atom": 0.0}, {"order": "parallel spins", "energy_meV_per_magnetic_atom": 0}, {"order": "spins opposed in none of the Ce–Ce pairs at 4.27 Å, none at 7.40 Å and all at 8.54 Å", "energy_meV_per_magnetic_atom": 0.0}, {"order": "spins opposed in 2/3 of the Ce–Ce pairs at 4.27 Å, 2/3 at 7.40 Å and 1/3 at 8.54 Å", "energy_meV_per_magnetic_atom": 0.1}]}, "ground_state": {"method": "r²SCAN+rVV10", "program": "dft", "energy_above_hull_meV_per_atom": 0}, "notes_on_the_results": {"notes": ["By their coarse meshes of k-points, the list's energies can be several meV off.", "The lowest orders that were compared lie within 1 meV per magnetic atom of each other, so in this method the crystal would order only below about 10 K, if at all, unless other pairs of spins couple more strongly.", "The magnetic order is undecided, since the lowest states are too close to rank with confidence. One of them has opposed spins and no net moment, and the values are for another.", "This is the lowest state found from six collinear starts. The list's distances and energies, per Ce, are from rougher runs with fewer k-points, on the structure relaxed from parallel spins. With the full k-points, and relaxed only where that promised a gain, the best other state lies within 0.1 meV per Ce of it. The gap depends on the order: in r²SCAN+rVV10 and on the same k-points, another state, with opposed spins and no net moment, has a gap that is 0.07 eV wider. The list leaves out further states, from +0.1 up."]}}